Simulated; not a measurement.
{"formula": "La2Co3", "space_group": "P-3m1", "property": "relaxed structure and formation energy", "method": {"name": "r²SCAN+rVV10", "program": "dft", "known_error": "On compounds with a large volume per atom in our tests, it missed measured formation enthalpies by 0.06 eV per atom and volumes by 1.7% on average. Its competing phases and elements may have used any of our builds. Put on one zero, their energies agreed within 0.13 meV per atom in nine of ten, but about one magnetic run in fifty ended in another state."}, "notes": ["A learned potential took the relaxation's first steps, and DFT finished it. No distortion of lower symmetry was looked for, except any that an order of spins or orbitals brings, so the crystal may be unstable against one.", "The hull is built from a list of measured and predicted phases of these elements, in the same method. Most of those were relaxed by a learned potential and then loosely by DFT, which in a few left the potential's cell as it was.", "In our tests the cohesive energies of 22 transition metals missed by 0.4 eV per atom on average, and a compound carries its elements' errors in proportion.", "The states at the Fermi level are averaged over about 0.1 eV.", "A label such as Co1 counts that element's sites, in the structure's order.", "r²SCAN puts the magnetic metals Cr, Fe and Co too low in energy beside many of their compounds, so one that has been made can seem unstable, most of all where that element is among its competing phases. In our tests, the formation energies of CoSb, Co₂P, Zr₂Co, HfCo₂, FeGe, FeSi and Cr₃Si lay about 0.1 to 0.2 eV per atom above measured ones, but those of Pt's alloys with Cr or Fe (CrPt₃, FePt, FePt₃ and Fe₃Pt) lay about as far below.", "r²SCAN+rVV10 can give a metal moments that are too large, or that the real one lacks, and can choose the wrong order."], "structure": {"cell": {"a": 4.066, "c": 7.943}, "sites": [["La", "2d", "1/3", "2/3", 0.3027], ["Co", "1a", 0, 0, 0], ["Co", "2d", "1/3", "2/3", 0.9601]], "relaxed_in": "r²SCAN+rVV10", "before_relaxation": {"source": "a calculated one from the Alexandria database", "space_group": "P-3m1", "cell": {"a": 4.101, "c": 7.983}, "sites": [["La", "2d", "1/3", "2/3", 0.2845], ["Co", "1a", 0, 0, 0], ["Co", "2d", "1/3", "2/3", 0.9586]]}}, "values": {"formation_energy_eV_per_atom": -0.007, "energy_above_hull_meV_per_atom": 37, "cohesive_energy_eV_per_atom": 4.69, "band_gap_eV": 0.0, "states_at_fermi_level_per_eV_per_atom": 0.68, "unenhanced_sommerfeld_coefficient_mJ_per_K2_per_mol_of_atoms": 1.6, "density_g_per_cm3": 6.64, "volume_Å3_per_atom": 22.74, "magnetic_order": "ferromagnetic", "kind_of_order_is_decided_in_this_method": true, "net_moment_μB_per_formula_unit": 6.33, "dimensions_of_bonding": 3, "is_polar": false, "nearest_neighbours_Å": {"Co–Co": 2.37, "La–Co": 2.72}, "neighbours": {"La": "7 Co (1 at 2.72, 3 at 3.14 and 3 at 3.36 Å) and 3 La at 3.92 Å", "Co1": "6 Co at 2.37 Å and 6 La at 3.36 Å [distorted icosahedron]", "Co2": "6 Co (3 at 2.37 and 3 at 2.43 Å) and 4 La (1 at 2.72 and 3 at 3.14 Å)"}, "lowest_mixture_of_other_formulas": [{"formula": "LaCo", "space_group": "P6_3/mmc", "share_of_atoms": 0.8, "formation_energy_eV_per_atom": -0.054, "structure_is_from": "our own calculations"}, {"formula": "Co", "share_of_atoms": 0.2}], "energy_above_that_mixture_meV_per_atom": 37}, "measured": ["Measured on La2Co3 (Cmce): volume 19.59 Å³/atom (diffraction)."], "notes_on_the_results": {"notes": ["The crystal's strongest bonds, judged by their lengths, formed layers before its relaxation, and now form a three-dimensional network. A bond that joins them, La–La, has shortened from 4.18 to 3.92 Å.", "The formation energy is relative to double hcp La and ferromagnetic fcc Co (lower in r²SCAN+rVV10 than its usual form).", "Another structure of this formula, a measured one (COD 1524411) in space group Cmce, lies 5 meV per atom below the crystal. That structure has a formation energy of −0.012 eV per atom and 19.6 Å³ per atom, and is listed with 10 atoms in its primitive cell. On its own mesh of k-points, that structure's gap is zero in r²SCAN+rVV10."]}, "run_times": {"relaxation_and_ground_state": ["The learned potential PET-OMat, first guess at the structure, which DFT may not use (5 atoms): 9 s on 4 vCPUs (AMD EPYC).", "r²SCAN+rVV10 single point, 8 runs (5 atoms): from 8 s (375 k-points, light settings) to 32 s (375 k-points, spin-polarised, light settings) on 4 vCPUs (AMD EPYC), summing to 2.2 min.", "r²SCAN+rVV10 single point, 12 runs (spin-polarised): from 9 s (10 atoms, 225 k-points, light settings) to 50 s (20 atoms, 288 k-points) on 16 vCPUs (AMD EPYC), summing to 4.5 min.", "r²SCAN+rVV10 relaxation, 5 runs (spin-polarised): from 15 s (5 atoms, 405 k-points, 7 steps) to 66 s (10 atoms, 168 k-points, 10 steps) on 16 vCPUs (AMD EPYC), summing to 3.0 min.", "r²SCAN+rVV10 single point with band energies (5 atoms, 972 k-points, bands at 257 k-points, spin-polarised): 13 s on 16 vCPUs (AMD EPYC).", "Together these used 2.2 vCPU-hours."]}}